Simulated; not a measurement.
{"formula": "TiAl3", "space_group": "Pm-3m", "property": "surface energy and work function", "of": {"face": "(1 0 0)", "terminations": ["2 Al, with TiAl at 1.98 Å beneath it as cut", "TiAl, with 2 Al at 1.98 Å beneath it as cut"]}, "method": {"name": "r²SCAN on a slab", "program": "dft", "known_error": "In our r²SCAN tests, work functions were 0.2 eV too low on average and up to 0.7 (37 faces of 16 crystals), and five elements' mean surface energies within 21% of measurement; compounds' are untested."}, "notes": ["The surface stress is rough: in our test on one face of a metal, it went from 0.8 to 1.9 N/m with the mesh and the thickness.", "The cut breaks 25.6 Al–Al (2.80 Å) and 25.6 Ti–Al (2.80 Å) bonds per nm², for the two new faces together.", "The slab's two sides differ, so its energy and stress are their means, and any pair of numbers is in the order of the terminations.", "The slab is bare and stoichiometric. A learned potential (PET-OMat) chose its cut and starting positions, from which r²SCAN relaxed it, with its middle held. A reconstruction may have been missed, and no other thickness was tried."], "caution": "The crystal's structure or ground state is in some doubt; see the notes after the results.", "structure": {"cell": {"a": 3.956}, "sites": [["Ti", "1a", 0, 0, 0], ["Al", "3c", 0, 0.5, 0.5]], "relaxed_in": "r²SCAN", "starting_structure": "a calculated one from the Materials Cloud three-dimensional crystals database, as copied in the data set Massive Atomic Diversity", "slab": {"atoms": 16, "thickness_A": 15.8, "surface_cell": {"a": 3.96, "b": 3.96, "gamma": 90.0}}}, "values": {"mean_surface_energy_J_per_m2": 1.58, "work_function_eV": [4.28, 4.25], "mean_tensile_surface_stress_averaged_over_directions_N_per_m": 2.3, "outer_atoms_move_out_from_slab_middle_A": [{"Al": 0.04}, {"Ti": -0.13, "Al": 0.13}]}, "ground_state": {"method": "r²SCAN", "program": "dft", "energy_above_hull_meV_per_atom": 33, "magnetic_order": "none"}, "notes_on_the_results": {"notes": ["The remaining notes are on the crystal's structure and ground state.", "The crystal lies 33 meV per atom above another structure of this formula, in space group I4/mmm."]}, "run_times": {"this_property": ["The learned potential PET-OMat, first guess at the structure, which DFT may not use (4 atoms): 7 s on 4 vCPUs (AMD EPYC).", "The learned potential PET-OMat, screening and relaxations of candidate slabs, 3 runs (at most 112 atoms): from 24 s (1 face) to 99 s (8 faces) on 16 vCPUs (AMD EPYC), summing to 2.6 min.", "r²SCAN relaxation in a fixed cell, 5 runs (cell with vacuum): from 11 s (28 atoms, 49 k-points, 5 steps) to 31 s (48 atoms, 35 k-points, 6 steps) on 16 vCPUs (AMD EPYC), summing to 88 s.", "r²SCAN single point, 4 runs (cell with vacuum): from 9 s (28 atoms, 100 k-points) to 34 s (48 atoms, 70 k-points) on 16 vCPUs (AMD EPYC), summing to 97 s.", "r²SCAN single point, 5 runs: from 8 s (4 atoms, 3,332 k-points) to 21 s (4 atoms, 2,900 k-points) on 4 vCPUs (AMD EPYC), summing to 72 s.", "Together these used 96 vCPU-minutes.", "These runs were for 5 cuts of its faces together."]}}